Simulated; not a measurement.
{"material": "GaN with Sc on 16.7% of the cation sites, with the dopants filling adjacent basal planes in turn, stress-free", "wanted": "its permittivity, stiffness and piezoelectric constants", "series": ["GaN with 8 Sc on cation sites, in a cell of 48 formula units, stress-free: the dopants' arrangement changes", "GaN with n Sc on cation sites, in a cell of 48 formula units, with the dopants filling adjacent basal planes in turn, stress-free: the number n changes"], "method": "Plane-wave PAW DFT in our DFT code, at 0 K, in a neutral periodic cell of 48 formula units, Ga40Sc8N48, with a smooth cutoff centred at 570 eV (510 in HSE06). Structures were searched with the learned potential PET-MAD, and relaxed on the forces of r²SCAN+rVV10. The cell's a and c are relaxed, and it keeps its hexagonal shape. Values in r²SCAN, PBEsol, LDA and HSE06 are each relaxed again in that functional, on its own lattice. Gaps are between the last filled and the first empty level on four k-points that include Γ, after a search for lower electronic states. Optical permittivities and Born charges are by perturbation theory, on k-points that our DFT code refines. The ions' harmonic response, the stiffness and the Berry phases are by finite differences on a shifted 2×2×2 k-mesh, and in HSE06 on those four points.", "definitions": "Permittivities are relative and at fixed strain, stiffnesses are at fixed field, and piezoelectric constants are the proper ones. All are those of one domain, with no part from moving walls, hopping defects or a change of phase. Axis 3 is c, from a cation to the anion that it bonds along c, and the tensors are averaged about it. d33f = e33/C33 and e31f = e31 − e33·C13/C33 are a clamped film's, kt² = e33²/(e33² + ε₀·ε33·C33), and the sound speed is the longitudinal one at open circuit. The effective polar frequency is that at which one vibration with all the Born charges' strength would give the ions' part of the permittivity. The shifts are means along axis 3, for a field or a strain along it, and linearity is tested only there. Coordinations are Hoppe's effective ones.", "known_errors": ["Mean errors of r²SCAN+rVV10 against measurements at room temperature, with marks that were set beforehand: undoped wurtzites' stiffness, 5% on 15 values (mark 10%); undoped wurtzites' piezoelectric constants, 17% on 6 values (mark 20%); undoped wurtzites' static permittivity, 8% on 5 values (mark 15%); d33 in wurtzite alloys other than AlScN, 57% on 4 values (mark 30%), which misses; their gain in d33, 37% on 6 changes with doping (mark 50%); wurtzites' optical permittivity, 12% on 11 values (mark 10%) and 37% on 5 changes with doping (mark 50%), which misses.", "For GaN alone, the sizes were off by these amounts: static permittivity +0 to +1% (2 values); stiffness −2 to +5% (5 values); optical permittivity +1% (1 value).", "Most alloys' measured values are films' or resonators', and laboratories differ by up to about half, so that error may not all be the method's. Strained films, GaN's piezoelectric constants and hosts other than AlN, GaN and ZnO weren't checked against measurements.", "Against denser k-meshes, in three alloys, the semilocal permittivities, stiffnesses and e33 moved by 0.2% at most, and the shears' e by under 2%.", "In 8 polar cells VASP, along our DFT code's patterns of shifts, differed on average by 12.6% in the ions' part of ε33, 1.2% in e33 and 0.3% in C33.", "In 12 nitride alloys, the standard deviation between two or three quasi-random arrangements was 0 to 8% in e33, 1 to 12% in d33f and 0 to 5% in ε33."], "phases": {"wurtzite": {"static_permittivity_33": {"r²SCAN+rVV10": 11.14, "r²SCAN": 11.23, "PBEsol": 11.85, "LDA": 11.43, "HSE06": 10.86}, "static_permittivity_11": {"r²SCAN+rVV10": 10.3, "r²SCAN": 10.37, "PBEsol": 10.89, "LDA": 10.52, "HSE06": 9.96}, "optical_permittivity_33": {"r²SCAN+rVV10": 5.69, "r²SCAN": 5.68, "PBEsol": 6.19, "LDA": 6.05, "HSE06": 5.33}, "optical_permittivity_11": {"r²SCAN+rVV10": 5.65, "r²SCAN": 5.64, "PBEsol": 6.14, "LDA": 5.99, "HSE06": 5.29}, "e33_C_per_m2": {"r²SCAN+rVV10": 0.86, "r²SCAN": 0.79, "PBEsol": 0.82, "LDA": 0.88, "HSE06": 0.84}, "e31_C_per_m2": {"r²SCAN+rVV10": -0.39, "r²SCAN": -0.36, "PBEsol": -0.38, "LDA": -0.41, "HSE06": -0.38}, "e15_C_per_m2": {"r²SCAN+rVV10": -0.35, "r²SCAN": -0.32, "PBEsol": -0.33, "LDA": -0.36, "HSE06": -0.33}, "d33_pm_per_V": {"r²SCAN+rVV10": 3.7, "r²SCAN": 3.4, "PBEsol": 3.7, "LDA": 3.8, "HSE06": 3.6}, "d31_pm_per_V": {"r²SCAN+rVV10": -1.8, "r²SCAN": -1.6, "PBEsol": -1.8, "LDA": -1.8, "HSE06": -1.7}, "d15_pm_per_V": {"r²SCAN+rVV10": -4.8, "r²SCAN": -4.3, "PBEsol": -4.8, "LDA": -5.0, "HSE06": -4.2}, "d33f_pm_per_V": {"r²SCAN+rVV10": 2.54, "r²SCAN": 2.37, "PBEsol": 2.57, "LDA": 2.58, "HSE06": 2.49}, "e31f_C_per_m2": {"r²SCAN+rVV10": -0.67, "r²SCAN": -0.61, "PBEsol": -0.65, "LDA": -0.71, "HSE06": -0.64}, "thickness_coupling_kt2_percent": {"r²SCAN+rVV10": 2.2, "r²SCAN": 1.9, "PBEsol": 2.0, "LDA": 2.2, "HSE06": 2.1}, "C33_GPa": {"r²SCAN+rVV10": 338, "r²SCAN": 335, "PBEsol": 320, "LDA": 341, "HSE06": 338}, "C11_GPa": {"r²SCAN+rVV10": 323, "r²SCAN": 321, "PBEsol": 306, "LDA": 326, "HSE06": 327}, "C12_GPa": {"r²SCAN+rVV10": 130, "r²SCAN": 126, "PBEsol": 123, "LDA": 133, "HSE06": 127}, "C13_GPa": {"r²SCAN+rVV10": 110, "r²SCAN": 106, "PBEsol": 105, "LDA": 113, "HSE06": 108}, "C44_GPa": {"r²SCAN+rVV10": 73, "r²SCAN": 74, "PBEsol": 69, "LDA": 71, "HSE06": 78}, "sound_speed_along_c_km_per_s": {"r²SCAN+rVV10": 7.85, "r²SCAN": 7.83, "PBEsol": 7.65, "LDA": 7.79, "HSE06": 7.87}, "gap_eV": {"r²SCAN+rVV10": 2.56, "r²SCAN": 2.56, "PBEsol": 2.1, "LDA": 2.33, "HSE06": 3.37}, "lattice_constants_A": {"r²SCAN+rVV10": [3.227, 5.23], "r²SCAN": [3.234, 5.241], "PBEsol": [3.23, 5.236], "LDA": [3.2, 5.192], "HSE06": [3.235, 5.232]}, "what_explains_them_in_r²SCAN+rVV10": {"c_over_a": 1.621, "mean_u": 0.3783, "least_and_most_buckling_of_a_column_A": [0.58, 0.67], "volume_per_cation_site_A3": 23.59, "density_g_per_cm3": 5.604, "by_element": {"Ga": {"coordination": 4.0, "bond_A": 1.956, "bader_charge_e": 1.66, "born_charge_11_33_e": [2.67, 2.8], "shift_against_N_pm_per_MV_per_cm": 0.25, "shift_against_N_pm_per_percent_of_strain": 0.86}, "Sc": {"coordination": 4.0, "bond_A": 2.044, "bader_charge_e": 1.87, "born_charge_11_33_e": [3.12, 3.06], "shift_against_N_pm_per_MV_per_cm": 0.27, "shift_against_N_pm_per_percent_of_strain": 1.26}, "N": {"coordination": 4.0, "bond_A": 1.968, "bader_charge_e": -1.69, "born_charge_11_33_e": [-2.75, -2.84]}}, "effective_polar_frequency_11_33_per_cm": [545, 519], "ions'_part_of_the_permittivity_33": {"linear": 5.45, "between fields of ±1 MV/cm": 5.45}, "with_the_ions_clamped": {"e33_C_per_m2": -0.92, "C33_GPa": 412}, "ions'_part_of_e33_C_per_m2": {"linear": 1.78, "between strains of ±0.5%": 1.78}}}}, "changes": {"from": "GaN with Sc on 16.7% of the cation sites, stress-free", "the wurtzite phase's static permittivity along c": {"r²SCAN+rVV10": -0.56, "r²SCAN": -0.55, "PBEsol": -0.52, "LDA": -0.51, "HSE06": -0.53, "methods_agree_on_the_sign": "yes"}, "the wurtzite phase's e33, in C/m²": {"r²SCAN+rVV10": -0.35, "r²SCAN": -0.34, "PBEsol": -0.34, "LDA": -0.36, "HSE06": -0.33, "methods_agree_on_the_sign": "yes"}, "the wurtzite phase's d33 with its plane clamped, in pm/V": {"r²SCAN+rVV10": -1.35, "r²SCAN": -1.3, "PBEsol": -1.38, "LDA": -1.4, "HSE06": -1.25, "methods_agree_on_the_sign": "yes"}, "the wurtzite phase's thickness coupling kt², in %": {"r²SCAN+rVV10": -2.1, "r²SCAN": -1.9, "PBEsol": -2.0, "LDA": -2.3, "HSE06": -2.1, "methods_agree_on_the_sign": "yes"}, "the wurtzite phase's C33, in GPa": {"r²SCAN+rVV10": 28, "r²SCAN": 26, "PBEsol": 26, "LDA": 29, "HSE06": 26, "methods_agree_on_the_sign": "yes"}}, "r²SCAN+rVV10_structure_of_the_wurtzite_phase": {"cell_A": [[9.682, 0.0, 0.0], [0.0, 11.18, 0.0], [0.0, 0.0, 10.46]], "fractional_positions": {"Ga": "0.9993 0.0044 0.9991; 0.1640 0.2479 0.9993; 0.9998 0.1668 0.2494; 0.1667 0.4159 0.2555; 0.9998 0.0017 0.4998; 0.1654 0.2489 0.4997; 0.9997 0.1671 0.7499; 0.1656 0.4135 0.7455; 0.0002 0.6661 0.2585; 0.1661 0.9174 0.2555; 0.9992 0.4985 0.5003; 0.1663 0.7510 0.5010; 0.9999 0.6654 0.7436; 0.1640 0.9191 0.7458; 0.3332 0.1672 0.2552; 0.5003 0.4172 0.2552; 0.3330 0.0005 0.5011; 0.5002 0.2504 0.5006; 0.3314 0.1684 0.7459; 0.5018 0.4180 0.7456; 0.3330 0.6668 0.2581; 0.5000 0.9167 0.2580; 0.3329 0.4993 0.5009; 0.5007 0.7495 0.5014; 0.3325 0.6668 0.7441; 0.5007 0.9171 0.7447; 0.8343 0.2496 0.9991; 0.6671 0.1670 0.2558; 0.8325 0.4159 0.2527; 0.6675 0.0003 0.5006; 0.8346 0.2499 0.4996; 0.6693 0.1678 0.7451; 0.8310 0.4147 0.7475; 0.6682 0.4976 0.9987; 0.6669 0.6661 0.2551; 0.8342 0.9167 0.2556; 0.6673 0.4994 0.4998; 0.8331 0.7502 0.5009; 0.6676 0.6640 0.7461; 0.8360 0.9180 0.7458", "Sc": "0.9967 0.4932 0.9989; 0.1631 0.7531 0.9980; 0.3305 0.0038 0.9977; 0.5033 0.2534 0.9974; 0.3317 0.4982 0.9974; 0.5014 0.7477 0.9975; 0.6726 0.0026 0.9990; 0.8358 0.7488 0.9978", "N": "0.9998 0.0000 0.1890; 0.1670 0.2499 0.1892; 0.9997 0.1669 0.4366; 0.1665 0.4154 0.4423; 0.9997 0.0027 0.6857; 0.1647 0.2484 0.6856; 0.9988 0.1683 0.9386; 0.1647 0.4061 0.9303; 0.0001 0.4998 0.1996; 0.1663 0.7500 0.1999; 0.9999 0.6661 0.4452; 0.1658 0.9177 0.4423; 0.9987 0.4979 0.6879; 0.1660 0.7516 0.6880; 0.0008 0.6612 0.9279; 0.1572 0.9242 0.9306; 0.3336 0.0001 0.1991; 0.5003 0.2503 0.1985; 0.3330 0.1672 0.4422; 0.5004 0.4171 0.4421; 0.3330 0.0008 0.6887; 0.5003 0.2503 0.6885; 0.3270 0.1741 0.9311; 0.5071 0.4227 0.9304; 0.3331 0.5003 0.1990; 0.4998 0.7500 0.1993; 0.3331 0.6666 0.4450; 0.5001 0.9166 0.4450; 0.3324 0.4990 0.6883; 0.5011 0.7493 0.6888; 0.3305 0.6676 0.9287; 0.5020 0.9186 0.9299; 0.6668 0.9999 0.2003; 0.8328 0.2498 0.1887; 0.6674 0.1673 0.4425; 0.8326 0.4158 0.4395; 0.6679 0.0005 0.6879; 0.8354 0.2498 0.6859; 0.6757 0.1710 0.9298; 0.8239 0.4097 0.9335; 0.6666 0.4999 0.1892; 0.8341 0.7497 0.1991; 0.6670 0.6659 0.4420; 0.8344 0.9170 0.4423; 0.6678 0.4992 0.6852; 0.8329 0.7505 0.6883; 0.6696 0.6573 0.9312; 0.8435 0.9201 0.9307"}}, "run_times": ["one phase's search with PET-MAD, and its r²SCAN+rVV10 relaxations in our DFT code, 2 runs (96 atoms): 110 to 182 s each on 8 vCPUs (AMD EPYC).", "r²SCAN+rVV10 relaxations and responses to fields and strains, for 1 phase, in our DFT code (96 atoms): 105 s on one H200.", "the phases relaxed again in r²SCAN, in our DFT code, with steps from PET-MAD (96 atoms): 73 s on 8 vCPUs (AMD EPYC).", "r²SCAN relaxations and responses to fields and strains, for 1 phase, in our DFT code (96 atoms): 89 s on one H200.", "the phases relaxed again in PBEsol, in our DFT code, with steps from PET-MAD (96 atoms): 47 s on 8 vCPUs (AMD EPYC).", "PBEsol relaxations and responses to fields and strains, for 1 phase, in our DFT code (96 atoms): 60 s on one H200.", "the phases relaxed again in LDA, in our DFT code, with steps from PET-MAD (96 atoms): 58 s on 8 vCPUs (AMD EPYC).", "LDA relaxations and responses to fields and strains, for 1 phase, in our DFT code (96 atoms): 54 s on one H200.", "HSE06 relaxations and responses to fields and strains, for 1 phase, in our DFT code (96 atoms): 192 s on one H200."]}